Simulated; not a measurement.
{"formula": "Cu2CoSn3S8", "space_group": "R-3m", "property": "surface energy and work function", "of": {"face": "(0 0 0 1)", "terminations": ["Co, with Cu at 0.90 Å beneath it as cut", "Cu, with 4 S at 0.51 Å beneath it as cut"]}, "method": {"name": "r²SCAN on a slab", "program": "dft"}, "notes": ["The cut breaks 6.5 Co–S (2.40 Å) and 4.3 Cu–S (2.34 Å) bonds per nm², for the two new faces together.", "The slab's two sides differ, so its energy and stress are their means, and any pair of numbers is in the order of the terminations.", "The slab is bare and stoichiometric. A learned potential (PET-OMat) chose its cut and starting positions, from which r²SCAN relaxed it, with its middle held.", "The values leave out spin–orbit coupling.", "The remaining notes are on the crystal's structure and ground state.", "Without a U, r²SCAN can turn an insulating sulfide or selenide with moments into a metal, as r²SCAN did GaV₄S₈ in our tests, though most such metals had no gap in HSE06 either.", "r²SCAN can give a metal moments that are too large, or that the real one lacks, and can choose the wrong order."], "caution": "Some of these results are doubtful; see the notes after them.", "structure": {"cell": {"a": 7.297, "c": 17.676}, "sites": [["Cu", "6c", 0, 0, 0.3844], ["Co", "3a", 0, 0, 0], ["Sn", "9d", 0.5, 0, 0.5], ["S", "6c", 0, 0, 0.2519], ["S", "18h", 0.1548, 0.8452, 0.0791]], "relaxed_in": "r²SCAN", "starting_structure": "a calculated one from the Materials Project", "slab": {"atoms": 28, "thickness_A": 11.8, "surface_cell": {"a": 7.3, "b": 7.3, "gamma": 120.0}}}, "values": {"mean_surface_energy_J_per_m2": null, "work_function_eV": null}, "ground_state": {"method": "r²SCAN", "program": "dft", "energy_above_hull_meV_per_atom": 2, "magnetic_order": "ferromagnetic"}, "notes_on_the_results": {"notes": ["The slab, or the cell that it's set against, may not have kept the crystal's state of spins and orbitals. So its figures are unreliable, and none is given as a value.", "The remaining notes are on the crystal's structure and ground state.", "The Co ions lie on a symmetry axis and, by a rough count from the net moment, may have their d level partly filled. Uniform strains that split it led to no clearly lower state, but no run started from a Jahn–Teller distortion that alternates from ion to ion. So r²SCAN could have missed a gap that needs such a distortion, or an order of the orbitals or charges."], "on_the_method": {"known_error": "None applies, since it gives no value."}}, "run_times": {"this_property": ["The learned potential PET-OMat, first guess at the structure, which DFT may not use (14 atoms): 8 s on 4 vCPUs (AMD EPYC).", "The learned potential PET-OMat, screening and relaxations of candidate slabs, 3 runs (at most 96 atoms): from 77 s (1 face) to 4.8 min (13 faces) on 16 vCPUs, summing to 8.4 min.", "r²SCAN relaxation in a fixed cell, 6 runs (spin-polarised, cell with vacuum): from 89 s (28 atoms, 25 k-points, 9 steps) to 6.7 min (56 atoms, 15 k-points, 17 steps) on 16 vCPUs, summing to 20 min.", "r²SCAN single point, 10 runs: from 32 s (14 atoms, 704 k-points, spin-polarised) to 6.8 min (56 atoms, 32 k-points, spin-polarised, cell with vacuum) on 16 vCPUs, summing to 32 min.", "r²SCAN single point with band energies, 4 runs (cell with vacuum): from 69 s (28 atoms, 64 k-points, bands at 7 k-points, spin-polarised) to 4.7 min (28 atoms, 64 k-points, bands at 16 k-points, spin-polarised) on 16 vCPUs, summing to 12 min.", "Together these used 19 vCPU-hours.", "These runs were for 5 cuts of its faces together."]}}